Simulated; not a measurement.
{"formula": "CeRh3B", "space_group": "Pm-3m", "property": "surface energy and work function", "of": {"face": "(1 1 0)", "termination": "half a plane of Rh, with CeRhB at 1.49 Å beneath it as cut"}, "method": {"name": "r²SCAN on a slab", "program": "dft", "known_error": "In our r²SCAN tests on four faces of Fe and Ni, work functions were 0.25 to 1.0 eV too low, and Fe's mean surface energy matched measurement; other magnets' are untested."}, "notes": ["The slab was started in the crystal's magnetic order, and no other was tried at the face.", "Its f electrons can settle in other orbitals than the crystal's, which isn't checked directly. In our tests that moved a metal's surface energy by about 0.1 J/m², and made an oxide's far too high.", "The surface stress is rough: in our test on one face of a metal, it went from 0.8 to 1.9 N/m with the mesh and the thickness.", "The cut leaves half of one plane on each side, and a face that ends in a whole plane can have very different values.", "The cut breaks 24.0 Ce–Rh (2.98 Å), 24.0 Rh–Rh (2.98 Å) and 8.0 Rh–B (2.10 Å) bonds per nm², for the two new faces together.", "The slab is bare and stoichiometric. A learned potential (PET-OMat) chose its cut and starting positions, from which r²SCAN relaxed it. A reconstruction may have been missed, and no other thickness was tried.", "The remaining notes are on the crystal's structure and ground state.", "r²SCAN leaves the 4f electron of trivalent Ce at the Fermi level, which can make an insulator a metal. A partly filled 4f shell has several states in r²SCAN, and a calculation can end in one that is up to 0.1 eV per atom above the lowest."], "caution": "Some of these results are doubtful; see the notes after them.", "values": {"surface_energy_J_per_m2": 1.9, "work_function_eV": 3.59, "tensile_surface_stress_averaged_over_directions_N_per_m": 1.8, "outer_atoms_move_out_from_slab_middle_A": {"Rh": -0.28}}, "structure": {"cell": {"a": 4.208}, "sites": [["Ce", "1a", 0, 0, 0], ["Rh", "3c", 0, 0.5, 0.5], ["B", "1b", 0.5, 0.5, 0.5]], "relaxed_in": "r²SCAN", "starting_structure": "a measured one from the Crystallography Open Database", "slab": {"atoms": 40, "thickness_A": 11.9, "surface_cell": {"a": 5.95, "b": 8.42, "gamma": 90.0}}}, "ground_state": {"method": "r²SCAN", "program": "dft", "energy_above_hull_meV_per_atom": 0, "magnetic_order": "ferromagnetic", "kind_of_order_is_decided_in_this_method": false}, "notes_on_the_results": {"notes": ["Those differ slightly, which adds to the error of any difference between the runs, and can by itself fail a check.", "Another cut of this face gives 1.99 J/m², as the mean of its two sides.", "The remaining notes are on the crystal's structure and ground state.", "The magnetic order is undecided, since the lowest states are too close to rank with confidence. DFT often gives a metal weak moments that the real one lacks, so this one's may not be real."]}, "run_times": {"this_property": ["The learned potential PET-OMat, first guess at the structure, which DFT may not use (5 atoms): 8 s on 4 vCPUs (AMD EPYC).", "The learned potential PET-OMat, screening and relaxations of candidate slabs, 3 runs (at most 96 atoms): from 35 s (1 face) to 1.7 min (7 faces) on 16 vCPUs, summing to 3.0 min.", "r²SCAN relaxation in a fixed cell, 2 runs (spin-polarised, cell with vacuum, 5 steps): 33 s (15 atoms, 81 k-points) and 1.7 min (40 atoms, 35 k-points) on 16 vCPUs (AMD EPYC).", "r²SCAN single point, 5 runs (spin-polarised): from 31 s (15 atoms, 169 k-points, cell with vacuum) to 5.1 min (50 atoms, 60 k-points, cell with vacuum) on 16 vCPUs (AMD EPYC), summing to 12 min.", "r²SCAN single point, 3 runs (5 atoms, spin-polarised): from 27 s (2,704 k-points) to 91 s (2,700 k-points) on 4 vCPUs (AMD EPYC), summing to 3.4 min.", "r²SCAN relaxation in a fixed cell, 2 runs (spin-polarised, cell with vacuum, 7 steps): 8.9 min (25 atoms, 49 k-points) and 11 min (20 atoms, 63 k-points) on 16 vCPUs (AMD EPYC).", "r²SCAN relaxation in a fixed cell (50 atoms, 28 k-points, spin-polarised, cell with vacuum, 6 steps): 2.9 h on 32 vCPUs (Intel Xeon).", "r²SCAN single point (20 atoms, 130 k-points, spin-polarised, cell with vacuum): 4.0 min on 32 vCPUs (AMD EPYC).", "r²SCAN single point (25 atoms, 100 k-points, spin-polarised, cell with vacuum): 22 min on 16 vCPUs (AMD EPYC).", "r²SCAN relaxation in a fixed cell, with its SCF unconverged (50 atoms, 28 k-points, spin-polarised, cell with vacuum): 37 min on 16 vCPUs (AMD EPYC).", "Together these used 120 vCPU-hours.", "These runs were for 5 cuts of its faces together."]}}